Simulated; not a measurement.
{"formula": "Mg2Ag9Al4", "space_group": "P-3m1", "property": "Bader charges", "method": {"name": "r²SCAN, with Bader's analysis of the density", "program": "our DFT code", "known_error": "In our tests on over 100 crystals, our DFT code's and VASP's mean charges of an element differed by 0.01 e in the median, and by about 0.3 e at most, in perchlorates, where our DFT code's match a calculation with all the electrons."}, "notes": ["Sites are numbered by element in the order of the structure's list, and are given only where an element's atoms differ by 0.05 e or more.", "A Bader charge is not an oxidation state: in a salt it's usually smaller, and in an alloy it also counts how the atoms share the space.", "Our own script averages the atoms' charges, and gives any maximum of the density on a bond between two like atoms of a non-metal or metalloid to those atoms.", "Electrons between the atoms, as in an electride, count as an atom's unless the density has a maximum there."], "values": {"mean_charges_e": {"Mg": 1.58, "Ag": -0.61, "Al": 0.58}, "charges_of_unlike_sites_e": {"Ag1": -0.06, "Ag2": -0.95, "Ag3": -0.75, "Ag4": -0.63, "Ag5": -0.39, "Al1": 0.43, "Al2": 0.74}, "mean_basin_volumes_Å3": {"Mg": 5.9, "Ag": 20.4, "Al": 15.1}}, "structure": {"cell": {"a": 4.566, "c": 14.15}, "sites": [["Mg", "2d", "1/3", "2/3", 0.2637], ["Ag", "1a", 0, 0, 0], ["Ag", "2c", 0, 0, 0.1931], ["Ag", "2c", 0, 0, 0.3909], ["Ag", "2d", "1/3", "2/3", 0.0688], ["Ag", "2d", "1/3", "2/3", 0.4618], ["Al", "2d", "1/3", "2/3", 0.6513], ["Al", "2d", "1/3", "2/3", 0.8654]], "relaxed_in": "r²SCAN", "starting_structure": "a calculated one from the Alexandria database"}, "ground_state": {"method": "r²SCAN", "program": "our DFT code", "energy_above_hull_meV_per_atom": 66, "magnetic_order": "none"}, "run_times": {"this_property": ["Our DFT code, r²SCAN single point with Bader charges (15 atoms, 450 k-points): 37 s on 16 vCPUs (Intel Xeon)."]}}